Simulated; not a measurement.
{"formula": "RbH2PO4·H2O", "space_group": "P2_1/c", "property": "Seebeck coefficient against doping and temperature", "of": {"carriers": "electrons"}, "method": {"name": "Boltzmann equation at a constant relaxation time, on HSE06's bands with spin–orbit coupling, as our own script fitted them to its levels and r²SCAN's", "program": "The DFT code and BoltzTraP2 26.3.1", "known_error": "In our only tests with gaps over 1 eV in r²SCAN, on three oxides and TiCoSb, whose gaps reach 2.2 eV, it fell short of all 14 measured coefficients, typically by a third. Our checks add no k-points between the lines that a note describes, so a value can occasionally be off by several times what they show, above all where many bands cross near an edge, as in a supercell."}, "notes": ["Each mass is that of one parabolic band with as many electrons and the same conductivity or Seebeck coefficient.", "The values without an axis are for grains of all orientations side by side. In so low a symmetry the axes are the conductivity's principal ones, which are found anew at each doping and temperature.", "While one sign of carrier conducts, the coefficient depends on how the relaxation time changes with energy, and not on its length. The second set of values has scattering in proportion to the density of states, which in doped crystals missed measurements by more, nearly always falling short, and sometimes had the wrong sign.", "The highest power factor is sought among the dopings of 10¹⁷ to 10²¹ per cm³ that give the coefficient the carriers' own sign, and leave the Fermi level within 0.5 eV of the gap.", "Doping only moves the Fermi level in the static crystal's bands, which is crude at 10²¹ per cm³. Phonon drag and polarons are left out, and whether the crystal can be so doped or so heated isn't calculated.", "The remaining notes are on the crystal's structure and ground state.", "The gap in r²SCAN is typically 20 to 30% too narrow, by our tests."], "values": {"net_doping_per_cm3": [1e+18, 1e+19, 1e+20, 1e+21], "seebeck_coefficient_microvolt_per_K": {"300 K": [-404, -214, -68, null], "600 K": [-494, -298, -124, null], "900 K": [-547, -350, -166, null]}, "seebeck_coefficient_with_scattering_by_density_of_states_microvolt_per_K": {"300 K": [-360, -174, -46, null], "600 K": [-448, -254, -89, null], "900 K": [-500, -304, -125, null]}, "seebeck_coefficient_by_axis_microvolt_per_K": {"best conducting": {"300 K": [null, null, -68, null], "600 K": [-494, -299, -124, null], "900 K": [-547, -350, -166, null]}, "second": {"300 K": [null, null, -69, null], "600 K": [null, -298, -124, null], "900 K": [-547, -350, -166, null]}, "third": {"300 K": [-404, -214, -68, null], "600 K": [-494, -298, -124, null], "900 K": [-547, -350, -166, null]}}, "conductivity_over_relaxation_time_1e18_per_ohm_m_s": {"300 K": [null, null, 5.4, null], "600 K": [0.055, 0.55, 5.4, null], "900 K": [0.054, 0.54, 5.3, null]}, "conductivity_over_relaxation_time_by_axis_1e18_per_ohm_m_s": {"best conducting": {"300 K": [null, null, 5.6, null], "600 K": [0.056, 0.56, 5.5, null], "900 K": [0.055, 0.55, 5.4, null]}, "second": {"300 K": [null, null, 5.4, null], "600 K": [null, 0.54, 5.3, null], "900 K": [0.053, 0.53, 5.2, null]}, "third": {"300 K": [0.055, 0.55, 5.3, null], "600 K": [0.054, 0.54, 5.3, null], "900 K": [0.053, 0.53, 5.2, null]}}, "fermi_level_above_the_conduction_band_bottom_eV": {"300 K": [-0.05, 0.01, 0.15, null], "600 K": [-0.17, -0.04, 0.14, null], "900 K": [-0.3, -0.11, 0.11, null]}, "conductivity_mass_in_electron_masses": {"300 K": [null, null, 0.52, null], "600 K": [0.51, 0.52, 0.53, null], "900 K": [0.52, 0.53, 0.53, null]}, "seebeck_mass_in_electron_masses": {"300 K": [0.5, 0.5, 0.51, null], "600 K": [0.5, 0.5, 0.51, null], "900 K": [0.51, 0.51, 0.51, null]}, "highest_power_factor_over_relaxation_time_1e10_W_per_m_K2_s": {"300 K": null, "600 K": 8.2, "900 K": 15}, "doping_at_that_power_factor_per_cm3": {"300 K": null, "600 K": 9e+19, "900 K": 2e+20}, "seebeck_coefficient_at_that_power_factor_microvolt_per_K": {"300 K": null, "600 K": -134, "900 K": -130}, "gap_of_these_bands_eV": 7.18}, "structure": {"cell": {"a": 7.151, "b": 7.762, "c": 9.453, "beta": 104.15}, "sites": [["Rb", "4e", 0.1779, 0.2232, 0.0396], ["H", "4e", 0.0642, 0.5162, 0.2148], ["H", "4e", 0.1214, 0.5862, 0.7765], ["H", "4e", 0.3606, 0.6798, 0.4452], ["H", "4e", 0.4261, 0.5061, 0.8305], ["P", "4e", 0.3667, 0.7091, 0.1536], ["O", "4e", 0.0062, 0.5329, 0.7175], ["O", "4e", 0.2035, 0.5855, 0.1018], ["O", "4e", 0.3585, 0.6352, 0.5441], ["O", "4e", 0.3786, 0.7083, 0.8018], ["O", "4e", 0.432, 0.1219, 0.3449]], "relaxed_in": "r²SCAN", "starting_structure": "a calculated one from the Materials Project"}, "ground_state": {"method": "r²SCAN", "program": "dft", "energy_above_hull_meV_per_atom": 5, "magnetic_order": "none"}, "notes_on_the_results": {"notes": ["The bands are r²SCAN's, corrected by a fit to HSE06's own levels at 36 k-points. Near the edges the fit misses a point that is left out of it by about 3 meV, on average.", "The bands have a gap of 7.18 eV, against a gap of 6.03 eV in r²SCAN with spin–orbit coupling.", "Within 0.3 eV of their bottom, the conduction bands have minima at Γ (one valley).", "The sums count the calculated bands' states within 1.2 eV of the band edges, with BoltzTraP2's limit on the Fermi function's argument (fd._FD_XMAX) set to 60. For the second set, our script finds the mean squared velocity at each energy in bins of 0.005 meV, on up to eight randomly shifted k-meshes.", "BoltzTraP2 interpolated the bands from 330 k-points that symmetry leaves distinct, and misses further points near the edges by about 1 meV. The crystal's lattice planes lie up to 9.2 Å apart, so each k-point near a band edge was put on a line of 12 across the zone, at right angles to those planes. As a check, the sums were repeated with lines of half as many, and with a Fourier series that is smoother from one line to the next, each time with other random shifts. That changes the given tables of Seebeck coefficients and conductivities by 5% or less, with a coefficient's size taken as at least 86 μV/K and at most 500. Any that it changes by over 5%, or doesn't give, is null, as is an axis's coefficient wherever its conductivity is. So is any mass or power factor that rests on one, or itself changes by over 10%, or whose best doping isn't settled.", "A Seebeck coefficient is also null where the Fermi level would lie over 0.5 eV beyond the gap, which wasn't calculated."]}, "run_times": {"this_property": ["r²SCAN+SOC single point with band energies, 5 runs (44 atoms, 24 k-points): from 23 s (bands at 4 k-points) to 1.8 min (bands at 41 k-points) on 16 vCPUs (Intel Xeon), summing to 5.0 min.", "Gaussian-process model of a hybrid's correction to the bands, 3 runs: 1 to 2 s each on 4 vCPUs (AMD EPYC), summing to 4 s.", "HSE06+SOC single point with band energies, 5 runs (44 atoms, 12 k-points, bands at 6 k-points, light settings): 64 s to 3.0 min each on 32 vCPUs, summing to 11 min.", "r²SCAN+SOC single point with band energies, 3 runs (44 atoms, 24 k-points, bands at 76 k-points): 2.2 to 2.4 min each on 16 vCPUs (Intel Xeon), summing to 6.8 min.", "BoltzTraP2, band interpolation and Boltzmann transport, 3 runs (44 atoms, 18 bands): from 25 s (228 irreducible k-points) to 34 s (330 irreducible k-points) on 4 vCPUs (AMD EPYC), summing to 86 s.", "BoltzTraP2, band interpolation and search for valleys (44 atoms, 18 bands, 108 irreducible k-points): 3 s on 4 vCPUs (AMD EPYC).", "Together these used 9.1 vCPU-hours."]}}